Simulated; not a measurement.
{"material": "amorphous SiO₂/largely crystalline HfO₂ with an oxide layer of 50% Dy and 50% La", "family": "dipole layers between amorphous silica and largely crystalline hafnia", "design": {"dopant": "La", "codopant": "Dy", "share": 50}, "added_cations_1e14_per_cm2": {"Dy": 3.63, "La": 3.63}, "method": "Learned potentials made this structure. NEP89 quenched the two films, and PET-MAD relaxed them, and then, with every mass set to 25 u, melted the middle of the stack at 5000 K, held it at 3200 K for 4.5 ps, cooled it to 1400 K in 9 ps and then to 100 K, and relaxed it. r²SCAN in our DFT code at 500 eV (PAW, Γ point, dipole correction) then relaxed it for up to 12 steps, towards 0.12 eV/Å. Atoms tagged 0 stayed where the potentials put them, and those tagged 2 moved as one body. The undoped stacks' and crystalline oxides' values were calculated beforehand in our DFT code, with the same PAW files. A threshold shift is the vacuum step of a blank, which is the same stack with a layer of HfO₂, less this stack's. The learned potential is poor for open 4f shells, so it melted Y in place of Dy, and only the DFT relaxation tells the two apart. There Dy is trivalent, with its 4f electrons held in the core, so their levels are left out of the gap.", "check_against_measurements": "This method missed its check: for six elements, differences between mean shifts were 0.32 V off, where 0.25 was allowed and predicting no change gives 0.44. That supports a large change's direction, and not its size. The other quantities are unchecked. Measured with Dy alone, in other stacks: about −0.25 V from a 1 nm cap, of which an unknown share reached the interface (Van Elshocht et al., Journal of Vacuum Science and Technology B 27, 209, 2009).", "limits": "There is no silicon channel, gate metal or fixed charge, and the layer was put at the interface by hand. The potentials have no explicit long-range electrostatics. PET-MAD's energies favour large dipoles more than r²SCAN's do, so it probably exaggerates differences between layers. The slab's free faces can set its gap. The melt's height is fixed by an assumed volume for each oxide, which the added thickness mostly repeats.", "note": "This is one small glass. Its step scatters from glass to glass by 0.6 to 1.2 V, depending on the layer, so only the mean of many is a prediction. A state's shares are as our DFT code divides it among the atoms, and another division would give other shares.", "caution": "Some of these results are doubtful; see the notes after them.", "zero_of_the_shifts": "The blank only adds HfO₂ to HfO₂, which should shift nothing, yet its vacuum step lies 0.26 ± 0.05 V from that of the stack with no layer, for an unknown cause. So the zero of these shifts is unsure by about that much, and those from the blank were mostly more negative than the measured ones.", "threshold_shift_of_all_cells_V": {"mean": -0.479, "standard_error": 0.073, "cells": 128, "mean_from_the_stack_with_no_layer": -0.215}, "r2SCAN": {"vacuum_step_hafnia_less_silica_eV": -1.131, "slab_gap_eV": 4.039, "highest_filled_state_shares": {"O": 0.95, "Si": 0.0, "Hf": 0.05, "Dy": 0.0, "La": 0.0}, "lowest_empty_state_shares": {"O": 0.51, "Si": 0.0, "Hf": 0.48, "Dy": 0.0, "La": 0.01}, "threshold_shift_V": -0.544, "largest_force_left_eV_per_angstrom": 0.072, "dopants": {"Dy": {"effective_coordination_number": 5.42, "oxygen_bond_angstrom": 2.26, "share_of_its_oxygens_on_Si": 0.38, "share_of_its_oxygens_on_Hf": 0.67}, "La": {"effective_coordination_number": 5.47, "oxygen_bond_angstrom": 2.464, "share_of_its_oxygens_on_Si": 0.29, "share_of_its_oxygens_on_Hf": 0.71}}, "Si_O_Si_bridges": 43, "oxygens_on_one_Si": 10, "O_O_bonds": 0}, "structure_from_the_learned_potentials": {"cell_angstrom": [10.5, 10.5, 30.0], "elements": "O O O Si O O O Si Si Si O O O O Si O O O O O O O O O O Si Si O O O Si Si O Si O O Si O O O Si Si Si O Si O O Si O O O O O O O O Si O Si O O Si Si O Si O Si Si O Si O O O Hf O O Hf O O Hf O O O Hf O O Hf Hf Hf O O Hf Hf O O O Hf Hf O O O O O O O Hf O Hf Hf Hf O O O O O O O Hf O O Hf O O Hf O Hf O O O Hf Hf O Hf O O O O O O O O Hf Hf O Dy O O La O O O Dy O Dy La O La O O La O O Dy O", "tags": "10011101101011011000001010011010111000100000101001110010001011000011011122122111111212222111221121222212211112121222111122112111111121211222212111111111111111111111", "positions_angstrom": [[5.694, 9.314, 13.383], [8.244, 7.063, 5.464], [1.873, 1.411, 7.283], [2.422, 5.17, 11.37], [0.806, 5.225, 11.405], [2.764, 6.344, 10.332], [1.326, 9.439, 7.552], [7.609, 5.946, 11.479], [9.899, 2.639, 9.961], [7.905, 9.722, 8.759], [6.546, 1.737, 11.885], [9.821, 8.393, 6.742], [7.166, 10.069, 10.166], [2.923, 5.478, 12.882], [4.308, 3.884, 6.672], [9.579, 3.636, 15.109], [5.377, 3.609, 10.654], [9.495, 9.501, 9.089], [7.973, 9.884, 5.548], [5.726, 4.216, 5.949], [7.394, 2.097, 5.816], [3.8, 10.243, 7.777], [8.387, 0.21, 12.462], [7.485, 3.846, 7.865], [7.536, 5.896, 9.829], [7.238, 3.66, 6.252], [0.405, 1.994, 7.032], [0.516, 2.413, 11.077], [7.288, 4.463, 12.064], [1.698, 5.361, 8.019], [4.076, 9.695, 13.481], [2.68, 9.256, 8.4], [2.919, 3.772, 10.717], [1.932, 9.07, 11.56], [8.559, 1.806, 10.32], [7.784, 0.582, 7.878], [1.443, 4.853, 6.488], [3.001, 4.612, 5.978], [5.476, 3.253, 13.568], [8.394, 4.509, 5.474], [8.338, 4.94, 8.723], [3.43, 1.327, 7.673], [1.965, 6.646, 8.958], [0.536, 7.417, 9.015], [6.673, 7.971, 13.613], [4.382, 4.26, 8.276], [9.39, 4.179, 9.705], [0.031, 8.687, 8.145], [7.431, 8.528, 7.721], [2.312, 9.426, 10.012], [5.99, 7.077, 14.8], [3.485, 0.855, 16.697], [0.649, 3.451, 6.395], [0.347, 5.81, 5.685], [3.263, 8.735, 12.422], [4.195, 2.248, 6.585], [9.213, 5.822, 6.0], [9.158, 5.789, 7.627], [6.103, 3.329, 12.097], [9.852, 1.128, 6.152], [1.973, 3.548, 14.29], [1.951, 5.173, 14.204], [8.248, 0.815, 6.324], [3.086, 7.684, 8.339], [8.273, 8.459, 6.305], [10.147, 2.132, 8.428], [0.135, 6.406, 12.274], [4.147, 3.402, 9.654], [3.798, 1.894, 9.145], [7.685, 0.793, 11.162], [1.193, 10.361, 12.165], [6.688, 7.088, 12.214], [9.131, 0.978, 22.26], [5.207, 9.815, 22.961], [4.62, 5.443, 17.154], [3.934, 2.672, 24.159], [5.406, 6.135, 22.649], [0.461, 6.79, 18.161], [9.467, 7.886, 21.752], [0.658, 4.276, 19.299], [9.096, 4.28, 18.854], [7.23, 6.735, 21.622], [0.804, 3.707, 17.349], [2.827, 7.698, 23.905], [10.286, 5.844, 20.534], [1.039, 4.348, 22.466], [5.3, 2.602, 22.618], [7.761, 0.935, 23.797], [0.369, 6.344, 22.448], [0.503, 5.97, 13.824], [6.487, 4.292, 19.296], [7.46, 3.15, 17.789], [2.587, 4.351, 23.768], [3.388, 9.652, 24.354], [8.88, 3.856, 21.914], [5.113, 6.233, 20.418], [10.468, 2.546, 22.725], [1.787, 10.034, 16.124], [6.006, 8.083, 23.45], [6.855, 5.923, 24.146], [3.793, 4.255, 22.123], [6.321, 4.321, 22.242], [2.523, 5.182, 19.456], [8.721, 9.456, 23.759], [1.132, 8.293, 22.996], [10.49, 2.233, 16.011], [0.613, 2.474, 20.208], [4.77, 9.728, 16.95], [8.034, 5.045, 20.368], [7.982, 7.557, 23.32], [6.61, 9.939, 16.139], [9.13, 2.605, 24.278], [9.018, 1.952, 17.326], [1.456, 2.681, 24.331], [1.557, 6.106, 24.21], [1.111, 0.689, 22.79], [7.709, 9.569, 19.949], [6.319, 0.584, 20.135], [8.142, 8.521, 14.083], [5.005, 0.171, 18.696], [10.218, 9.785, 22.197], [3.86, 7.725, 22.247], [3.825, 0.751, 13.166], [4.42, 4.321, 19.934], [6.144, 10.492, 24.536], [6.327, 6.444, 16.635], [5.427, 9.334, 20.965], [9.391, 9.309, 17.991], [8.027, 6.848, 19.264], [9.779, 7.872, 19.401], [8.595, 9.233, 16.174], [3.621, 9.362, 15.028], [7.893, 4.249, 23.644], [5.617, 7.955, 17.968], [6.424, 0.874, 22.232], [0.198, 9.636, 20.265], [3.692, 3.09, 18.441], [6.654, 2.688, 24.127], [9.285, 5.981, 23.656], [3.81, 0.876, 22.283], [4.012, 5.963, 24.168], [6.315, 7.882, 19.912], [2.686, 1.071, 23.929], [5.056, 2.396, 20.558], [9.608, 0.779, 19.1], [7.484, 4.838, 16.648], [2.276, 5.767, 15.654], [6.85, 1.211, 14.411], [1.114, 0.946, 14.695], [2.888, 8.809, 17.462], [0.954, 0.725, 17.53], [2.721, 6.594, 17.658], [7.673, 1.82, 19.437], [1.948, 1.885, 12.693], [2.852, 1.162, 19.094], [0.172, 8.934, 15.499], [4.053, 3.295, 16.134], [0.78, 7.898, 11.962], [8.2, 7.32, 16.516], [9.783, 5.605, 16.221], [8.99, 0.558, 15.132], [9.081, 6.427, 11.99], [10.021, 9.868, 13.52], [6.154, 2.381, 16.469]]}, "structure_after_r2SCAN": {"cell_angstrom": [10.5, 10.5, 30.0], "elements": "O O O Si O O O Si Si Si O O O O Si O O O O O O O O O O Si Si O O O Si Si O Si O O Si O O O Si Si Si O Si O O Si O O O O O O O O Si O Si O O Si Si O Si O Si Si O Si O O O Hf O O Hf O O Hf O O O Hf O O Hf Hf Hf O O Hf Hf O O O Hf Hf O O O O O O O Hf O Hf Hf Hf O O O O O O O Hf O O Hf O O Hf O Hf O O O Hf Hf O Hf O O O O O O O O Hf Hf O Dy O O La O O O Dy O Dy La O La O O La O O Dy O", "tags": "10011101101011011000001010011010111000100000101001110010001011000011011122122111111212222111221121222212211112121222111122112111111121211222212111111111111111111111", "positions_angstrom": [[5.489, 9.164, 13.199], [8.244, 7.063, 5.464], [1.873, 1.411, 7.283], [2.305, 5.118, 11.287], [0.697, 5.207, 11.216], [2.74, 6.337, 10.338], [1.326, 9.439, 7.552], [7.453, 5.845, 11.388], [9.816, 2.622, 9.94], [7.905, 9.722, 8.759], [6.369, 1.711, 11.759], [9.821, 8.393, 6.742], [7.104, 10.05, 10.124], [2.742, 5.357, 12.826], [4.308, 3.884, 6.672], [9.264, 3.261, 14.782], [5.239, 3.693, 10.679], [9.495, 9.501, 9.089], [7.973, 9.884, 5.548], [5.726, 4.216, 5.949], [7.394, 2.097, 5.816], [3.8, 10.243, 7.777], [8.251, 0.24, 12.395], [7.485, 3.846, 7.865], [7.425, 5.833, 9.752], [7.238, 3.66, 6.252], [0.405, 1.994, 7.032], [0.4, 2.376, 11.071], [7.197, 4.38, 12.048], [1.698, 5.361, 8.019], [3.885, 9.522, 13.341], [2.68, 9.256, 8.4], [2.771, 3.748, 10.579], [1.759, 8.966, 11.457], [8.442, 1.828, 10.253], [7.784, 0.582, 7.878], [1.443, 4.853, 6.488], [3.001, 4.612, 5.978], [5.3, 3.156, 13.52], [8.394, 4.509, 5.474], [8.338, 4.94, 8.723], [3.43, 1.327, 7.673], [1.965, 6.646, 8.958], [0.536, 7.417, 9.015], [6.412, 7.797, 13.416], [4.382, 4.26, 8.276], [9.358, 4.176, 9.708], [0.031, 8.687, 8.145], [7.431, 8.528, 7.721], [2.248, 9.428, 9.975], [5.701, 6.87, 14.558], [3.162, 0.555, 16.479], [0.649, 3.451, 6.395], [0.347, 5.81, 5.685], [3.071, 8.574, 12.298], [4.195, 2.248, 6.585], [9.213, 5.822, 6.0], [9.158, 5.789, 7.627], [5.965, 3.294, 12.08], [9.852, 1.128, 6.152], [1.762, 3.377, 14.144], [1.721, 4.999, 14.079], [8.248, 0.815, 6.324], [3.086, 7.684, 8.339], [8.273, 8.459, 6.305], [10.147, 2.132, 8.428], [-0.034, 6.3, 12.135], [4.075, 3.414, 9.633], [3.798, 1.894, 9.145], [7.564, 0.814, 11.088], [0.987, 10.241, 12.024], [6.444, 6.953, 12.01], [8.663, 0.598, 21.943], [4.74, 9.435, 22.644], [4.314, 5.113, 16.967], [3.466, 2.292, 23.842], [4.939, 5.755, 22.332], [0.115, 6.47, 17.913], [9.007, 7.501, 21.436], [0.291, 3.921, 19.021], [8.724, 3.944, 18.564], [6.778, 6.354, 21.301], [0.408, 3.4, 17.07], [2.359, 7.318, 23.588], [9.862, 5.476, 20.224], [0.571, 3.968, 22.149], [4.833, 2.222, 22.301], [7.293, 0.555, 23.48], [-0.098, 5.964, 22.131], [0.275, 5.757, 13.659], [6.105, 3.929, 19.037], [7.104, 2.816, 17.558], [2.119, 3.971, 23.451], [2.92, 9.272, 24.037], [8.43, 3.49, 21.607], [4.667, 5.899, 20.085], [10.001, 2.166, 22.408], [1.507, 9.741, 15.946], [5.538, 7.703, 23.133], [6.388, 5.543, 23.829], [3.325, 3.875, 21.806], [5.854, 3.941, 21.924], [2.121, 4.851, 19.219], [8.253, 9.076, 23.442], [0.665, 7.913, 22.679], [10.136, 1.891, 15.762], [0.222, 2.11, 19.924], [4.506, 9.421, 16.684], [7.653, 4.712, 20.06], [7.514, 7.177, 23.003], [6.359, 9.654, 15.907], [8.662, 2.225, 23.961], [8.658, 1.655, 17.074], [0.988, 2.301, 24.014], [1.09, 5.726, 23.892], [0.643, 0.309, 22.473], [7.337, 9.165, 19.725], [6.01, 0.215, 19.856], [7.895, 8.323, 13.833], [4.726, -0.13, 18.403], [9.75, 9.405, 21.88], [3.393, 7.345, 21.93], [3.66, 0.591, 13.092], [4.024, 3.962, 19.632], [5.677, 10.112, 24.219], [6.019, 6.116, 16.361], [4.983, 8.976, 20.633], [9.019, 8.993, 17.747], [7.616, 6.496, 18.933], [9.374, 7.534, 19.117], [8.315, 8.91, 15.913], [3.392, 9.097, 14.842], [7.425, 3.869, 23.327], [5.268, 7.636, 17.663], [5.956, 0.494, 21.915], [-0.19, 9.259, 19.986], [3.211, 2.761, 18.195], [6.187, 2.308, 23.81], [8.818, 5.601, 23.339], [3.343, 0.496, 21.966], [3.544, 5.583, 23.85], [5.903, 7.523, 19.621], [2.218, 0.691, 23.612], [4.631, 2.009, 20.24], [9.308, 0.468, 18.824], [7.146, 4.488, 16.367], [1.97, 5.571, 15.54], [6.673, 1.031, 14.263], [0.88, 0.69, 14.502], [2.586, 8.546, 17.272], [0.618, 0.399, 17.33], [2.418, 6.33, 17.523], [7.345, 1.468, 19.19], [1.77, 1.707, 12.622], [2.559, 0.768, 18.904], [-0.093, 8.649, 15.264], [3.707, 2.967, 15.922], [0.596, 7.803, 11.868], [7.887, 6.987, 16.218], [9.456, 5.245, 15.977], [8.781, 0.262, 14.979], [8.914, 6.369, 11.871], [9.815, 9.643, 13.328], [5.8, 2.028, 16.271]]}, "notes_on_the_results": {"known_limit": "Where our DFT code holds a lanthanide's 4f shell in the core, it uses pslibrary's PAW files with an added f projector. That projector was set by agreement with VASP, so a repeat in VASP isn't wholly independent. "}, "run_times": ["melt and quench of 2 cells with the learned potential PET-MAD, 64 runs (164 atoms): 2,774 to 5,912 s each on 4 vCPUs (AMD EPYC, Intel Xeon).", "r²SCAN relaxation in our DFT code, 128 runs (164 atoms): 111 to 2,070 s each on 16 vCPUs (AMD EPYC, Intel Xeon).", "HSE06 single point in our DFT code, 4 runs (164 atoms): 469 to 1,177 s each on 16 vCPUs (AMD EPYC, Intel Xeon)."]}